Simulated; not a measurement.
{"formula": "Ca2Ni2Sn3", "space_group": "C2/m", "property": "optical response and colour of a metal", "method": {"name": "r²SCAN", "program": "dft", "known_error": "In our tests on 21 metals, its reflectance near 633 nm missed the measured one by 4 percentage points in the median, but by 19 to 28 in copper, TiN and AuAl₂, and in an earlier test by 38 in VN."}, "notes": ["The spectrum is that of independent particles, without local fields or spin–orbit coupling. The free electrons' damping isn't calculated, but taken as 0.1 eV. The transitions between bands are smeared by 0.1 eV, and their lifetimes, which would smooth peaks and dips, are left out.", "A reflectance is a flat surface's at normal incidence, and the colour is that of its mirror reflection in daylight. They and ε are means over polarisations. The film is free-standing and has that mean ε, and the sunlight is AM1.5G. The sphere is far smaller than the wavelength, and a value for a range is a mean over photon energy. The dip is the lowest clear local minimum from 390 to 750 nm, and its place is only rough.", "The lowest plasmon is taken as the first energy at which ε₁ rises through zero with an ε₂ under 2, or under 5 if that zero is sharp. The strongest peak of energy loss can lie far higher. Over 8 eV ε₁ often grazes zero, so the plasmon can be many eV wide, and another zero could have counted. Its energy hasn't been tested against measurement."], "values": {"unscreened_plasma_energy_of_free_electrons_eV": 4.15, "least_unscreened_plasma_energy_over_polarisations_eV": 3.78, "polarisation_of_plasmon_and_onset": "in the direction in which the crystal conducts best", "lowest_plasmon_eV": 13.21, "interband_onset_eV": null, "reflectance_percent": {"450 nm": 43, "550 nm": 52, "633 nm": 52, "650 nm": 51}, "permittivity_at_633_nm": {"ε1": 0.23, "ε2": 18}, "dip_in_reflectance": {"wavelength_nm": 440, "reflectance_percent": 43}, "interband_ε2": {"0.5 eV": 41, "0.75 eV": 33, "1 eV": 23, "1.25 eV": 21, "1.5 eV": 22, "2 eV": 18, "3 eV": 13, "5 eV": 7.8}, "colour_CIELAB": {"L*": 77, "a*": -2, "b*": 8, "C*": 8}, "sunlight_absorbed_by_an_opaque_piece_percent": 45, "daylight_through_a_10_nm_film_percent": 28, "width_of_hyperbolic_range_eV": 0.0, "absorption_of_a_small_sphere_in_water_um2_per_um3": {"400 to 700 nm": 18, "700 to 1350 nm": 6.5}, "mean_interband_ε2_from_800_to_2500_nm": 26}, "structure": {"cell": {"a": 10.947, "b": 4.174, "c": 7.412, "beta": 117.49}, "sites": [["Ca", "4i", 0.3542, 0, 0.211], ["Ni", "4i", 0.3699, 0, 0.7762], ["Sn", "2a", 0, 0, 0], ["Sn", "4i", 0.1313, 0, 0.4549]], "relaxed_in": "r²SCAN", "starting_structure": "a calculated one from the Alexandria database"}, "ground_state": {"method": "r²SCAN", "program": "dft", "energy_above_hull_meV_per_atom": 94, "magnetic_order": "none"}, "notes_on_the_results": {"notes": ["The free electrons' plasma energy is 4.15 eV (4.6 at 41° from a, 4.0 along b and 3.8 at 14° from c). The plasmon is given for light polarised in the direction in which the crystal conducts best. With the transitions between bands, the lowest plasmon lies at 13.21 eV, where that polarisation's ε₁ rises through zero and ε₂, with the free electrons' part, is 0.42.", "For light polarised in the direction in which the crystal conducts best, the ε₂ of the transitions between bands is already over 1 at 0.3 eV, the lowest energy that is looked at, so no onset is given. A clear window, in which it stays under 1 just above the plasmon, is looked for only where the plasmon lies under 5 eV.", "At 633 nm, by axis, ε is −1.7 + 20i along b, −0.44 + 18i at 49° from a and 2.9 + 18i at 22° from c. Depending on the polarisation, the reflectance runs from 46 to 55%, a contrast of 9 points.", "The absorption of a small sphere of it in water has no strong, clear peak between 0.5 and 5 eV, but rises to 68 μm² per μm³ by 5 eV. The sphere's plasmon needs ε₁ near −3.5 and a small ε₂.", "From 2.38 eV to 3.65 eV, ε₁ is negative for one polarisation and positive for another, and that is the widest of several such stretches. But to count as hyperbolic it has to be larger in size than ε₂ in both, and no such range is 0.05 eV wide. Within that stretch it comes nearest at 3.04 eV, where ε is −2.6 + 15i at 54° from c and 1.8 + 11i at 26° from a."]}, "run_times": {"this_property": ["r²SCAN single point with independent-particle optics (7 atoms, 450 k-points, 114 bands, k·p interpolation between the k-points): 2.5 min on 4 vCPUs (AMD EPYC)."]}}